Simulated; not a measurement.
{"formula": "PuBrCl2", "space_group": "Cc", "property": "orbital make-up of the electronic states", "method": {"name": "r²SCAN+U (U = 1 eV on Pu), with Löwdin's projections of the states", "program": "dft", "known_error": "We haven't tested it with a U on an f shell, and without a U another choice of orbitals often changes a share by 10 to 60% of itself, and typically moves a centre by 0.1 eV, or by 0.3 for an early metal's d and 0.7 for a metal's p."}, "notes": ["The DFT code projects the states on free atoms' orbitals, made orthogonal by Löwdin's method, and our own script averages over energy, so counts and shares are approximate.", "A shell's centre is the mean energy of the middle 80% of its filled states, over all its element's atoms, and its marks are the means around their 10% and 90% points. Its count includes its share of the bonds, so a formally empty shell has one too.", "Energies are from the valence-band top, and states are counted down to −12 eV, or −17 for Pu 6d, Br 4p and Cl 3p. A shell may have gaps between its marks, so its centre is a mean and needn't be a level. Weight in a distant band can pull a mark far out, and the centre too.", "The U lowers the filled states of the shell that it acts on and raises the empty ones, so these figures depend on its size.", "In reality the 5f states of Pu are much changed by spin–orbit coupling and by correlation, which are left out, so their figures are only a rough guide.", "The shares of the highest filled and the lowest empty state are means over any states that are degenerate with them. Those within 0.3 eV can differ, since a flatter band nearby can outweigh that state.", "The rest of the states lies in shells that aren't named, such as most elements' outer s, or in no orbital, as between the atoms. Most metals' empty p shells aren't projected on, so their neighbours' counts and shares take in part of that weight.", "The d shell of Pu is wide enough to take in part of the neighbours' states, so its weight in the filled states can be too high.", "These states are calculated without spin–orbit coupling, which would split Br 4p.", "The remaining notes are on the crystal's structure and ground state.", "With spin–orbit coupling a gap in r²SCAN+U is usually too narrow, so it needn't be nearer the real one than the gap without.", "r²SCAN+U can choose the wrong magnetic order, or give one to a crystal that really has none."], "caution": "The crystal's structure or ground state is in some doubt; see the notes after the results.", "structure": {"cell": {"a": 6.891, "b": 11.918, "c": 7.293, "beta": 111.99}, "sites": [["Pu", "4a", 0, 0.0927, 0], ["Br", "4a", 0.2519, 0.0797, 0.76], ["Cl", "4a", 0.2537, 0.2505, 0.2488], ["Cl", "4a", 0.2789, 0.4281, 0.739]], "relaxed_in": "r²SCAN+U (U = 1 eV on Pu)", "starting_structure": "a calculated one from the Alexandria database"}, "values": {"filled_shells": {"Pu 6d": {"electrons_per_atom": 1.7, "centre_eV": null, "lower_mark_eV": null, "upper_mark_eV": -2.1}, "Pu 5f": {"electrons_per_atom": 5.2, "centre_eV": -0.66, "lower_mark_eV": -2.2, "upper_mark_eV": -0.1}, "Br 4p": {"electrons_per_atom": 5.3, "centre_eV": -2.03, "lower_mark_eV": -3.1, "upper_mark_eV": -1.3}, "Cl 3p": {"electrons_per_atom": 5.3, "centre_eV": -2.78, "lower_mark_eV": -3.8, "upper_mark_eV": -1.8}}, "shares_within_0.3_eV_of_the_valence_band_top_percent": {"Pu 5f": 92, "Cl 3p": 4, "Br 4p": 3, "the rest": 1}, "shares_within_0.3_eV_of_the_conduction_band_bottom_percent": {"Pu 5f": 92, "Cl 3p": 3, "Br 4p": 2, "Pu 6d": 1, "the rest": 1}, "shares_of_the_highest_filled_state_percent": {"Pu 5f": 88, "Cl 3p": 6, "Br 4p": 5, "the rest": 1}, "shares_of_the_lowest_empty_state_percent": {"Pu 5f": 97, "Cl 3p": 1, "Br 4p": 1, "the rest": 1}, "other_spins_edge_below_the_valence_band_top_eV": 1.36, "other_spins_edge_above_the_conduction_band_bottom_eV": 1.7, "top_and_bottom_have_opposite_spins": false}, "ground_state": {"method": "r²SCAN+U", "program": "dft", "energy_above_hull_meV_per_atom": 52, "magnetic_order": "ferromagnetic"}, "notes_on_the_results": {"notes": ["Part of Pu 6d lies far down, among the s bands, which pull its lower mark down to −14.8 eV, and can pull its centre too, which comes out at −5.25 eV, so neither is given as a value.", "The remaining notes are on the crystal's structure and ground state.", "The ground state's moments on plutonium are the spins alone, without the orbital moments that spin–orbit coupling brings. The real moments on plutonium, and their order, may be quite different, or they may vanish.", "The electrons with a U may settle in several states, and this is the lowest that a search found in this cell."]}, "run_times": {"this_property": ["r²SCAN+U single point with density of states (8 atoms, 100 k-points, 800-point k-mesh for the density of states, spin-polarised): 4.0 min on 16 vCPUs (Intel Xeon)."]}}